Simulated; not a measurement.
{"formula": "CeOBr2", "space_group": "P6_3/mmc", "property": "band gap", "method": {"name": "HSE06, without phonons or spin–orbit coupling, but for the values that name the coupling", "program": "dft", "known_error": "In our three tests on gaps that end in an empty f level, HSE06 without spin–orbit coupling lay 0 to 1.1 eV above the measured optical gap."}, "notes": ["HSE06's band edges were sought on its k-mesh, at points where the ground state's bands lie at or near their edges, and where its own levels pointed to a narrower gap. So a place that symmetry doesn't fix is usually taken from those bands, and is only rough.", "The change that spin–orbit coupling makes to the gap is from HSE06 made self-consistent with it.", "Coordinates of k are in the reciprocal axes of the conventional cell."], "values": {"band_gap_eV": 1.97, "gap_type": "indirect", "valence_top_at": "Γ", "conduction_bottom_at": "M", "least_direct_gap_eV": 2.05, "least_direct_gap_at": "near k = (0.06, 0, 0)", "band_gap_with_spin_orbit_eV": 1.68, "conduction_bottom_with_spin_orbit_at": "near k = (0.29, 0.29, 0)", "least_direct_gap_with_spin_orbit_eV": 1.8}, "structure": {"cell": {"a": 3.865, "c": 14.518}, "sites": [["Ce", "2b", 0, 0, 0.25], ["O", "2c", "1/3", "2/3", 0.25], ["Br", "4f", "1/3", "2/3", 0.6056]], "relaxed_in": "r²SCAN+rVV10", "starting_structure": "a calculated one, made by putting other elements into a structure from the Materials Project or the Crystallography Open Database and relaxing it with the learned potential PET-OMat"}, "ground_state": {"method": "r²SCAN+rVV10", "program": "dft", "energy_above_hull_meV_per_atom": 5, "band_gap_eV": 1.06, "magnetic_order": "none"}, "notes_on_the_results": {"notes": ["The remaining notes are on the crystal's structure and ground state.", "The crystal lies 5 meV per atom above another structure of this formula, one built by analogy with a form of CeBr₂Cl, in space group P2_1/m."]}, "run_times": {"this_property": ["HSE06 single point with band energies (8 atoms, 98 k-points, bands at 5 k-points): 61 s on 16 vCPUs (Intel Xeon).", "r²SCAN+SOC single point with band energies (8 atoms, 50 k-points, with a search for the band edges over many further k-points): 6 s on 16 vCPUs (Intel Xeon).", "HSE06+SOC single point with band energies (8 atoms, 98 k-points, bands at 3 k-points): 7.5 min on 16 vCPUs (Intel Xeon).", "r²SCAN single point, 2 runs (8 atoms): 5 s (72 k-points) and 10 s (300 k-points) on 4 vCPUs (Intel Xeon).", "r²SCAN single point with band energies, 2 runs (8 atoms, 72 k-points): 10 s (bands at 18 k-points) and 13 s (bands at 56 k-points) on 4 vCPUs (Intel Xeon).", "Together these used 2.3 vCPU-hours."]}}